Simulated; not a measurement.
{"formula": "Ca2Sc2Sn2O", "space_group": "I4/mmm", "property": "Mössbauer parameters", "of": {"nucleus": "119Sn"}, "method": {"name": "r²SCAN", "program": "dft", "known_error": "In our tests its isomer shifts missed 27 measured ones by 0.12 mm/s on average, and its splittings were typically a quarter off, and too large for tin(II)."}, "notes": ["The parameters are for atoms at rest. Velocities are for the γ ray of 23.87 keV. The splitting has the sign of eQVzz, for the excited level's tabulated quadrupole moment Q of −132 mb (Stone, IAEA, INDC(NDS)-0833, 2021).", "The isomer shift is against CaSnO₃ or SnO₂, from the density at the nucleus by a straight line that is fitted to the measured shifts of 27 sites. How well it ranks similar crystals hasn't been tested.", "Spin–orbit coupling is left out, which can move the gradients at and beside Sn. In our tests it moved some heavy elements' by next to nothing, and Bi's in Bi₂Se₃ by over half."], "caution": "The crystal's structure or ground state is in some doubt; see the notes after the results.", "structure": {"cell": {"a": 4.455, "c": 16.284}, "sites": [["Ca", "4e", 0, 0, 0.1678], ["Sc", "4c", 0, 0.5, 0], ["Sn", "4e", 0, 0, 0.3717], ["O", "2a", 0, 0, 0]], "relaxed_in": "r²SCAN", "starting_structure": "a calculated one from the Alexandria database"}, "values": {"sites": {"Sn": {"isomer_shift_mm_per_s": 1.79, "quadrupole_splitting_mm_per_s": 0.13, "Vzz_1e21_V_per_m2": -1.61, "asymmetry": 0, "Vzz_axis": "along c (towards a neighbouring Ca)"}}}, "ground_state": {"method": "r²SCAN", "program": "dft", "energy_above_hull_meV_per_atom": 0, "magnetic_order": "none"}, "notes_on_the_results": {"notes": ["By Löwdin's projections, Sn's valence shell holds 1.43 s and 3.60 p electrons, of which the p orbital along the axis of Vzz holds 1.23 electrons, and the two across it 1.19 each on average. These counts move charge from anions to cations, so they compare only between sites with like neighbours, and to about 0.03 electron. In our tests an imbalance of under 0.2 electron followed the gradient poorly. In a few test crystals an s electron was worth about +3.6 mm/s of shift, and a p electron −0.4.", "The remaining notes are on the crystal's structure and ground state.", "The ground state's bands, in r²SCAN, touch or overlap only slightly, and that functional can close a real gap."]}, "run_times": {"this_property": ["r²SCAN single point with electric field gradients (7 atoms, 2,700 k-points): 13 s on 16 vCPUs (AMD EPYC).", "r²SCAN single point with electric field gradients (7 atoms, 1,125 k-points): 15 s on 4 vCPUs (AMD EPYC).", "r²SCAN single point (7 atoms, 512 k-points): 13 s on 4 vCPUs (AMD EPYC).", "Together these used 5.3 vCPU-minutes."]}}